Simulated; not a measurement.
{"material": "AlN with Ca on 16.7% of the cation sites and Ti on 16.7% of the cation sites, as a (0001) film at +3% biaxial strain", "wanted": "its permittivity, stiffness and piezoelectric constants", "series": ["AlN with 8 X on cation sites and 8 Ti on cation sites, in a cell of 48 formula units, as a film at +3% strain: the element X changes", "AlN with n Ca on cation sites and n Ti on cation sites, in a cell of 48 formula units, as a film at +3% strain: the number n changes", "AlN with 8 Ca on cation sites and 8 Ti on cation sites, in a cell of 48 formula units, as a film: the strain changes", "AlN with 8 Ca on cation sites and 8 X on cation sites, in a cell of 48 formula units, as a film at +3% strain: the element X changes"], "method": "Plane-wave PAW DFT in our DFT code, at 0 K, in a neutral periodic cell of 48 formula units, Al32Ca8Ti8N48, with a smooth cutoff centred at 570 eV (510 in HSE06). Structures were searched with the learned potential PET-MAD, and relaxed on the forces of r²SCAN+rVV10. The cations are in one fixed quasi-random arrangement. The film is a bulk cell with no surfaces, whose plane is held at this strain from the same composition's stress-free wurtzite phase (positive is tensile). Its height is free. Values in r²SCAN, PBEsol and LDA are each relaxed again in that functional, on its own lattice. Gaps are between the last filled and the first empty level on four k-points that include Γ, after a search for lower electronic states, and HSE06's are on the r²SCAN+rVV10 structures. Optical permittivities and Born charges are by perturbation theory, on k-points that our DFT code refines. The ions' harmonic response, the stiffness and the Berry phases are by finite differences on the k-point (¼, ¼, ¼).", "definitions": "Permittivities are relative and at fixed strain, stiffnesses are at fixed field, and piezoelectric constants are the proper ones. All are those of one domain, with no part from moving walls, hopping defects or a change of phase. Axis 3 is c, from a cation to the anion that it bonds along c, and the tensors are averaged about it. d33f = e33/C33 and e31f = e31 − e33·C13/C33 are a clamped film's, kt² = e33²/(e33² + ε₀·ε33·C33), and the sound speed is the longitudinal one at open circuit. Stiffnesses are the slopes of the stress in the strained state, and C13 is that of σ3. The effective polar frequency is that at which one vibration with all the Born charges' strength would give the ions' part of the permittivity. The shifts are means along axis 3, for a field or a strain along it, and linearity is tested only there. Coordinations are Hoppe's effective ones.", "known_errors": ["Mean errors of r²SCAN+rVV10 against measurements at room temperature, with marks that were set beforehand: undoped wurtzites' stiffness, 5% on 15 values (mark 10%); undoped wurtzites' piezoelectric constants, 17% on 6 values (mark 20%); undoped wurtzites' static permittivity, 8% on 5 values (mark 15%); AlScN's stiffness, 5% on 14 values (mark 10%) and 8% on 6 changes with doping (mark 50%); AlScN's piezoelectric constants e, 10% on 11 values (mark 20%) and 22% on 2 changes with doping (mark 50%); AlScN's piezoelectric constants d, 13% on 7 values (mark 30%); d33 in wurtzite alloys other than AlScN, 57% on 4 values (mark 30%), which misses; their gain in d33, 37% on 6 changes with doping (mark 50%); AlN alloys' coupling, 36% on 7 values (mark 30%) and 65% on 2 changes with doping (mark 50%), which misses; AlN alloys' sound speed, 6% on 5 values (mark 7%) and 20% on 3 changes with doping (mark 50%); AlN alloys' static permittivity, 19% on 8 values (mark 20%); wurtzites' optical permittivity, 12% on 11 values (mark 10%) and 37% on 5 changes with doping (mark 50%), which misses.", "For AlN and its alloys alone, the sizes were off by these amounts: static permittivity −35 to +15% (9 values); constants e −13 to +24% (14 values); constants d −22 to +28% (9 values); coupling −4 to +94% (7 values); stiffness −16 to +14% (19 values); optical permittivity −6 to −3% (3 values).", "Most alloys' measured values are films' or resonators', and laboratories differ by up to about half, so that error may not all be the method's. Strained films, GaN's piezoelectric constants and hosts other than AlN, GaN and ZnO weren't checked against measurements.", "Against denser k-meshes, in three alloys, the semilocal permittivities, stiffnesses and e33 moved by 0.2% at most, and the shears' e by under 2%.", "In 8 polar cells VASP, along our DFT code's patterns of shifts, differed on average by 12.6% in the ions' part of ε33, 1.2% in e33 and 0.3% in C33.", "In 12 nitride alloys, the standard deviation between two or three quasi-random arrangements was 0 to 8% in e33, 1 to 12% in d33f and 0 to 5% in ε33."], "phases": {"wurtzite": {"static_permittivity_33": {"r²SCAN+rVV10": 13.3, "r²SCAN": 13.37, "PBEsol": 14.52, "LDA": 14.25}, "static_permittivity_11": {"r²SCAN+rVV10": 10.86, "r²SCAN": 10.94, "PBEsol": 11.53, "LDA": 11.26}, "optical_permittivity_33": {"r²SCAN+rVV10": 5.45, "r²SCAN": 5.42, "PBEsol": 6.05, "LDA": 6.01}, "optical_permittivity_11": {"r²SCAN+rVV10": 5.24, "r²SCAN": 5.22, "PBEsol": 5.75, "LDA": 5.71}, "e33_C_per_m2": {"r²SCAN+rVV10": 2.21, "r²SCAN": 2.1, "PBEsol": 2.43, "LDA": 2.6}, "e31_C_per_m2": {"r²SCAN+rVV10": -0.35, "r²SCAN": -0.32, "PBEsol": -0.4, "LDA": -0.45}, "e15_C_per_m2": {"r²SCAN+rVV10": -0.1, "r²SCAN": -0.08, "PBEsol": -0.13, "LDA": -0.15}, "d33f_pm_per_V": {"r²SCAN+rVV10": 11.88, "r²SCAN": 11.19, "PBEsol": 15.01, "LDA": 15.79}, "e31f_C_per_m2": {"r²SCAN+rVV10": -1.62, "r²SCAN": -1.48, "PBEsol": -2.0, "LDA": -2.25}, "thickness_coupling_kt2_percent": {"r²SCAN+rVV10": 18.2, "r²SCAN": 16.6, "PBEsol": 22.1, "LDA": 24.6}, "C33_GPa": {"r²SCAN+rVV10": 186, "r²SCAN": 188, "PBEsol": 162, "LDA": 165}, "C11_GPa": {"r²SCAN+rVV10": 257, "r²SCAN": 255, "PBEsol": 245, "LDA": 259}, "C12_GPa": {"r²SCAN+rVV10": 109, "r²SCAN": 105, "PBEsol": 108, "LDA": 118}, "C13_GPa": {"r²SCAN+rVV10": 107, "r²SCAN": 104, "PBEsol": 106, "LDA": 114}, "C44_GPa": {"r²SCAN+rVV10": 99, "r²SCAN": 99, "PBEsol": 94, "LDA": 98}, "sound_speed_along_c_km_per_s": {"r²SCAN+rVV10": 8.39, "r²SCAN": 8.38, "PBEsol": 8.02, "LDA": 8.11}, "gap_eV": {"r²SCAN+rVV10": 1.6, "r²SCAN": 1.61, "PBEsol": 1.36, "LDA": 1.31, "HSE06": 2.49}, "lattice_constants_A": {"r²SCAN+rVV10": [3.347, 4.945], "r²SCAN": [3.352, 4.961], "PBEsol": [3.352, 4.921], "LDA": [3.326, 4.866]}, "what_explains_them_in_r²SCAN+rVV10": {"c_over_a": 1.477, "mean_u": 0.4004, "least_and_most_buckling_of_a_column_A": [0.09, 0.64], "volume_per_cation_site_A3": 23.99, "density_g_per_cm3": 3.229, "by_element": {"Al": {"coordination": 3.8, "bond_A": 1.925, "bader_charge_e": 2.48, "born_charge_11_33_e": [2.68, 2.83], "shift_against_N_pm_per_MV_per_cm": 0.33, "shift_against_N_pm_per_percent_of_strain": 1.16}, "Ca": {"coordination": 4.3, "bond_A": 2.31, "bader_charge_e": 1.45, "born_charge_11_33_e": [2.16, 2.3], "shift_against_N_pm_per_MV_per_cm": 0.4, "shift_against_N_pm_per_percent_of_strain": 1.95}, "Ti": {"coordination": 3.8, "bond_A": 1.943, "bader_charge_e": 2.03, "born_charge_11_33_e": [3.39, 3.71], "shift_against_N_pm_per_MV_per_cm": 0.37, "shift_against_N_pm_per_percent_of_strain": 1.69}, "N": {"coordination": 3.5, "bond_A": 1.941, "bader_charge_e": -2.23, "born_charge_11_33_e": [-2.71, -2.89]}}, "mean_stress_in_the_plane_GPa": 8.5, "effective_polar_frequency_11_33_per_cm": [540, 483], "ions'_part_of_the_permittivity_33": {"linear": 7.84, "between fields of ±1 MV/cm": 7.84}, "with_the_ions_clamped": {"e33_C_per_m2": -0.44, "C33_GPa": 342}, "ions'_part_of_e33_C_per_m2": {"linear": 2.65, "between strains of ±0.5%": 2.65}}}}, "changes": {"from": "AlN with Ca on 16.7% of the cation sites and Ti on 16.7% of the cation sites, as a (0001) film at 0% biaxial strain", "the wurtzite phase's static permittivity along c": {"r²SCAN+rVV10": 0.62, "r²SCAN": 0.42, "PBEsol": 0.97, "LDA": 1.1, "methods_agree_on_the_sign": "yes"}, "the wurtzite phase's e33, in C/m²": {"r²SCAN+rVV10": 0.72, "r²SCAN": 0.73, "PBEsol": 0.81, "LDA": 0.85, "methods_agree_on_the_sign": "yes"}, "the wurtzite phase's d33 with its plane clamped, in pm/V": {"r²SCAN+rVV10": 5.76, "r²SCAN": 5.52, "PBEsol": 7.73, "LDA": 8.2, "methods_agree_on_the_sign": "yes"}, "the wurtzite phase's thickness coupling kt², in %": {"r²SCAN+rVV10": 10.7, "r²SCAN": 10.2, "PBEsol": 13.2, "LDA": 14.4, "methods_agree_on_the_sign": "yes"}, "the wurtzite phase's C33, in GPa": {"r²SCAN+rVV10": -57, "r²SCAN": -54, "PBEsol": -60, "LDA": -65, "methods_agree_on_the_sign": "yes"}}, "r²SCAN+rVV10_structure_of_the_wurtzite_phase": {"cell_A": [[10.042, 0.0, 0.0], [0.0, 11.596, 0.0], [0.0, 0.0, 9.889]], "fractional_positions": {"Al": "0.9967 0.0062 0.0023; 0.1682 0.2432 0.0039; 0.0027 0.1580 0.2517; 0.9937 0.0041 0.5039; 0.1580 0.2571 0.5047; 0.9970 0.1719 0.7512; 0.1563 0.4163 0.7467; 0.9836 0.6705 0.2595; 0.1580 0.9219 0.2530; 0.9941 0.4985 0.5106; 0.9919 0.6660 0.7418; 0.1543 0.9129 0.7518; 0.3292 0.1629 0.2603; 0.5072 0.4124 0.2606; 0.5073 0.2507 0.4987; 0.3367 0.5007 0.0170; 0.5063 0.7355 0.0050; 0.5118 0.9212 0.2617; 0.5196 0.7519 0.4985; 0.5124 0.8995 0.7503; 0.8377 0.2511 0.9972; 0.6703 0.1620 0.2580; 0.6730 0.9998 0.5057; 0.8355 0.2447 0.5024; 0.6728 0.1719 0.7450; 0.8354 0.4149 0.7481; 0.6622 0.4932 0.0041; 0.8307 0.9233 0.2627; 0.6764 0.4997 0.5014; 0.8304 0.7554 0.5094; 0.6749 0.6623 0.7501; 0.8408 0.9282 0.7474", "Ca": "0.1618 0.4090 0.2348; 0.3383 0.9894 0.9862; 0.3354 0.9921 0.4912; 0.3321 0.1597 0.7301; 0.5061 0.4203 0.7410; 0.3337 0.6897 0.7487; 0.6648 0.0091 0.9850; 0.8272 0.7599 0.9803", "Ti": "0.9968 0.5000 0.9888; 0.1594 0.7463 0.0131; 0.1495 0.7517 0.4909; 0.5007 0.2586 0.0087; 0.3400 0.6693 0.2429; 0.3235 0.4982 0.4971; 0.8318 0.4124 0.2459; 0.6739 0.6663 0.2505", "N": "0.9947 0.9985 0.1980; 0.1646 0.2187 0.1915; 0.9977 0.1666 0.4443; 0.1535 0.4234 0.4603; 0.0064 0.0100 0.6929; 0.1382 0.2645 0.6936; 0.0028 0.1718 0.9463; 0.1688 0.4177 0.9642; 0.9705 0.5176 0.1832; 0.1516 0.7478 0.2114; 0.9841 0.6591 0.4508; 0.1311 0.9055 0.4395; 0.9957 0.5012 0.7056; 0.1297 0.7601 0.6774; 0.0202 0.6540 0.9342; 0.1382 0.8973 0.9501; 0.3353 0.9926 0.2337; 0.5047 0.2486 0.2120; 0.3287 0.1965 0.4506; 0.5103 0.4208 0.4547; 0.3319 0.9542 0.7246; 0.5248 0.2395 0.6802; 0.3401 0.1915 0.9609; 0.4944 0.4220 0.9796; 0.3584 0.5096 0.2151; 0.5097 0.7503 0.2054; 0.3354 0.6751 0.4464; 0.5334 0.9036 0.4462; 0.3046 0.4985 0.6803; 0.5361 0.7476 0.6806; 0.3295 0.6646 0.9957; 0.5144 0.8766 0.9363; 0.6708 0.0033 0.2176; 0.8377 0.2478 0.1945; 0.6752 0.1668 0.4468; 0.8381 0.4128 0.4407; 0.6722 0.0037 0.7012; 0.8370 0.2528 0.6948; 0.6695 0.2022 0.9383; 0.8303 0.4161 0.9477; 0.6682 0.4931 0.2025; 0.8289 0.7573 0.2190; 0.6759 0.6614 0.4416; 0.8361 0.9182 0.4577; 0.7018 0.5112 0.6848; 0.8346 0.7531 0.7058; 0.6449 0.6413 0.9431; 0.8554 0.9396 0.9289"}}, "run_times": ["one phase's search with PET-MAD, and its r²SCAN+rVV10 relaxations in our DFT code, 2 runs (96 atoms): 181 to 259 s each on 8 vCPUs (AMD EPYC).", "one phase's r²SCAN+rVV10 relaxations in our DFT code as a clamped film, with starts and steps from PET-MAD (96 atoms): 143 s on 8 vCPUs (AMD EPYC).", "r²SCAN+rVV10 relaxations and responses to fields and strains, for 1 phase, in our DFT code (96 atoms): 1,857 s on 16 vCPUs (Intel Xeon).", "the phases relaxed again in r²SCAN, in our DFT code, with steps from PET-MAD (96 atoms): 67 s on 8 vCPUs (AMD EPYC).", "r²SCAN relaxations and responses to fields and strains, for 1 phase, in our DFT code (96 atoms): 548 s on 16 vCPUs (Intel Xeon 6975P-C).", "the phases relaxed again in PBEsol, in our DFT code, with steps from PET-MAD (96 atoms): 58 s on 8 vCPUs (AMD EPYC).", "PBEsol relaxations and responses to fields and strains, for 1 phase, in our DFT code (96 atoms): 609 s on 16 vCPUs (AMD EPYC 9755).", "the phases relaxed again in LDA, in our DFT code, with steps from PET-MAD (96 atoms): 75 s on 8 vCPUs (Intel Xeon).", "LDA relaxations and responses to fields and strains, for 1 phase, in our DFT code (96 atoms): 338 s on 16 vCPUs (Intel Xeon).", "HSE06 single points in our DFT code, with a search for lower electronic states (96 atoms): 137 s on 16 vCPUs (AMD EPYC)."]}